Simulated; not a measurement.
{"formula": "V6MoFe", "space_group": "Cmmm", "property": "orbital make-up of the electronic states", "method": {"name": "r²SCAN, with Löwdin's projections of the states", "program": "our DFT code", "known_error": "In our tests on 61 crystals, our DFT code and VASP agreed within 0.05 eV on a centre and 1 point on a share nine times in ten, but another choice of orbitals often changes a share by 10 to 60% of itself, and typically moves a centre by 0.1 eV, or by 0.3 for an early metal's d and 0.7 for a metal's p."}, "notes": ["Our DFT code projects the states on free atoms' orbitals, made orthogonal by Löwdin's method, and our own script averages over energy, so counts and shares are approximate.", "A shell's centre is the mean energy of the middle 80% of its filled states, over all its element's atoms, and its marks are the means around their 10% and 90% points. Its count includes its share of the bonds, so a formally empty shell has one too.", "Energies are from the Fermi level, and states are counted down to −12 eV, or −17 for V 3d and Mo 4d. A shell may have gaps between its marks, so its centre is a mean and needn't be a level. Weight in a distant band can pull a mark far out, and the centre too.", "Densities of states are of both spins, and are converged to about 5%, except beside narrow peaks and in dips. Those at the Fermi level are averaged over about 0.1 eV, so beside a steep edge they take in its tail.", "The rest of the states lies in shells that aren't named, such as most elements' outer s, or in no orbital, as between the atoms. Most metals' empty p shells aren't projected on, so their neighbours' counts and shares take in part of that weight.", "The remaining notes are on the crystal's structure and ground state.", "r²SCAN puts the magnetic metals Cr, Fe and Co too low in energy beside many of their compounds, so one that has been made can seem unstable, most of all where that element is among its competing phases.", "r²SCAN can give a metal moments that are too large, or that the real one lacks, and can choose the wrong order."], "caution": "The crystal's structure or ground state is in some doubt; see the notes after the results.", "values": {"filled_shells": {"V 3d": {"electrons_per_atom": 4.0, "centre_eV": -1.5, "lower_mark_eV": -3.3, "upper_mark_eV": -0.3}, "Mo 4d": {"electrons_per_atom": 5.5, "centre_eV": -2.28, "lower_mark_eV": -3.8, "upper_mark_eV": -0.7}, "Fe 3d": {"electrons_per_atom": 6.8, "centre_eV": -2.2, "lower_mark_eV": -3.5, "upper_mark_eV": -0.7}}, "states_at_the_fermi_level_per_eV_per_atom": 1.05, "mean_states_per_eV_per_atom_in_ranges_from_the_fermi_level": {"−1.5 to 0 eV": 1.53, "−0.3 to 0 eV": 1.48, "0 to 0.3 eV": 0.74, "0 to 1.5 eV": 0.79}, "shares_at_the_fermi_level_percent": {"V 3d": 74, "Fe 3d": 7, "Mo 4d": 5, "the rest": 13}, "states_at_the_fermi_level_per_eV_per_atom_of_its_element": {"V 3d": 1.04, "Mo 4d": 0.46, "Fe 3d": 0.6}}, "structure": {"cell": {"a": 5.921, "b": 8.538, "c": 4.156}, "sites": [["V", "4e", 0.25, 0.25, 0], ["V", "4h", 0.2535, 0, 0.5], ["V", "4j", 0, 0.2525, 0.5], ["Mo", "2a", 0, 0, 0], ["Fe", "2b", 0.5, 0, 0]], "relaxed_in": "r²SCAN", "starting_structure": "a calculated one from the Alexandria database"}, "ground_state": {"method": "r²SCAN", "program": "our DFT code", "energy_above_hull_meV_per_atom": 32, "magnetic_order": "ferrimagnetic", "kind_of_order_is_decided_in_this_method": false}, "notes_on_the_results": {"notes": ["Within 1.5 eV of the Fermi level the density of states, per eV and atom and averaged over about 0.1 eV, is highest (1.67) at −0.25 eV. Within 1.5 eV of the Fermi level it is lowest (0.54) at +0.35 eV.", "The remaining notes are on the crystal's structure and ground state.", "The magnetic order is undecided, since the lowest states are too close to rank with confidence."]}, "run_times": {"this_property": ["Our DFT code, r²SCAN single point with density of states, 2 runs (8 atoms, 3,136-point k-mesh for the density of states, spin-polarised): 40 s (441 k-points) and 2.2 min (1,573 k-points) on 16 vCPUs."]}}